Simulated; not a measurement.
{"formula": "SrPt3Al9", "space_group": "R32", "property": "optical response and colour of a metal", "method": {"name": "r²SCAN", "program": "dft", "known_error": "In our tests on 21 metals, its reflectance near 633 nm missed the measured one by 4 percentage points in the median, but by 19 to 28 in copper, TiN and AuAl₂, and in an earlier test by 38 in VN."}, "notes": ["The spectrum is that of independent particles, without local fields or spin–orbit coupling. The free electrons' damping isn't calculated, but taken as 0.1 eV. The transitions between bands are smeared by 0.1 eV, and their lifetimes, which would smooth peaks and dips, are left out.", "A reflectance is a flat surface's at normal incidence, and the colour is that of its mirror reflection in daylight. They and ε are means over polarisations. The film is free-standing and has that mean ε, and the sunlight is AM1.5G. The sphere is far smaller than the wavelength, and a value for a range is a mean over photon energy.", "The lowest plasmon is taken as the first energy at which ε₁ rises through zero with an ε₂ under 2, or under 5 if that zero is sharp. The strongest peak of energy loss can lie far higher. Over 8 eV ε₁ often grazes zero, so the plasmon can be many eV wide, and another zero could have counted. Its energy hasn't been tested against measurement."], "structure": {"cell": {"a": 7.523, "c": 28.784}, "sites": [["Sr", "6c", 0, 0, 0.1667], ["Pt", "18f", 0, 0.6602, 0.417], ["Al", "6c", 0, 0, 0.0496], ["Al", "6c", 0, 0, 0.2839], ["Al", "6c", 0, 0, 0.3826], ["Al", "9d", 0.6677, 0, 0], ["Al", "9e", 0.7995, 0, 0.5], ["Al", "18f", 0, 0.3251, 0.569]], "relaxed_in": "r²SCAN", "starting_structure": "a guess, made by putting other elements into another crystal's structure, and relaxing or resizing it with learned potentials"}, "values": {"unscreened_plasma_energy_of_free_electrons_eV": 3.32, "least_unscreened_plasma_energy_over_polarisations_eV": 2.27, "polarisation_of_plasmon_and_onset": "across c", "lowest_plasmon_eV": 15.78, "interband_onset_eV": null, "reflectance_percent": {"450 nm": 45, "550 nm": 43, "633 nm": 44, "650 nm": 44}, "permittivity_at_633_nm": {"ε1": 8.1, "ε2": 15}, "interband_ε2": {"0.5 eV": 45, "0.75 eV": 26, "1 eV": 19, "1.25 eV": 18, "1.5 eV": 14, "2 eV": 15, "3 eV": 21, "5 eV": 7.2}, "colour_CIELAB": {"L*": 72, "a*": 0, "b*": -3, "C*": 3}, "sunlight_absorbed_by_an_opaque_piece_percent": 51, "daylight_through_a_10_nm_film_percent": 28, "width_of_hyperbolic_range_eV": 0.0, "absorption_of_a_small_sphere_in_water_um2_per_um3": {"400 to 700 nm": 10, "700 to 1350 nm": 6.9}, "mean_interband_ε2_from_800_to_2500_nm": 22}, "ground_state": {"method": "r²SCAN", "program": "dft", "energy_above_hull_meV_per_atom": 0, "magnetic_order": "none"}, "notes_on_the_results": {"notes": ["The free electrons' plasma energy is 3.32 eV (3.7 across c and 2.3 along c). The plasmon is given for light polarised across c, where the crystal conducts best. That polarisation's ε₁ first rises through zero at 1.41 eV, but with an ε₂ of 14 that is too damped to count as a plasmon. The lowest zero that is sharp, or has little loss, is the plasmon at 15.78 eV.", "Up to 8 eV, the mean ε₂ of the transitions between bands has a local peak of 22 at 3.1 eV. For light polarised across c, the ε₂ of the transitions between bands is already over 1 at 0.3 eV, the lowest energy that is looked at, so no onset is given. A clear window, in which it stays under 1 just above the plasmon, is looked for only where the plasmon lies under 5 eV.", "At 633 nm, depending on the polarisation, it reflects 44% across c and 46% along c, a contrast of 2 points.", "Between 0.5 and 5 eV, a small sphere of it in water absorbs with its most prominent peak at 1.53 eV, where its cross-section for each volume is 9.1 μm² per μm³ and ε is 2.6 + 12i for the polarisation that absorbs most. By 5 eV that cross-section has risen further, to 72. The sphere's plasmon needs ε₁ near −3.5 and a small ε₂.", "From 0.44 eV to 1.40 eV, ε₁ is negative for one polarisation and positive for another, and that is the widest of several such stretches. But to count as hyperbolic it has to be larger in size than ε₂ in both, and no such range is 0.05 eV wide. Within that stretch it comes nearest at 0.95 eV, where ε is −8.9 + 22i across c and 8.5 + 21i along c."]}, "run_times": {"this_property": ["r²SCAN single point with independent-particle optics (26 atoms, 196 k-points, 270 bands, k·p interpolation between the k-points): 1.7 min on 16 vCPUs (AMD EPYC)."]}}